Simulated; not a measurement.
{"formula": "Sr2LuOsO6", "space_group": "P2_1/c", "property": "altermagnetism and spin splitting", "method": {"name": "r²SCAN", "program": "dft", "known_error": "Its classing of a given order agreed with a second analysis for all 137 antiferromagnets in our tests, and r²SCAN overstated the largest splitting by 40% in the one metal that we set against photoemission (Yang et al., arXiv:2405.12575)."}, "notes": ["The remaining notes are on the crystal's structure and ground state.", "The magnetic orders were compared without spin–orbit coupling, which is strong on Os, and can change which is lowest.", "r²SCAN can choose the wrong magnetic order, or give one to a crystal that really has none."], "caution": "Some of these results are doubtful; see the notes after them.", "values": {"is_altermagnet": true, "largest_spin_moment_within_a_sphere_μB": 1.36, "wave_type": "d", "mean_splitting_in_the_top_1_eV_of_filled_states_eV": 0.011, "mean_splitting_in_the_bottom_1_eV_of_empty_states_eV": 0.009, "largest_splitting_in_those_filled_states_eV": 0.06, "is_clearly_below_other_sorts_of_order": false, "best_other_order_less_best_altermagnet_meV_per_magnetic_atom": -1.2}, "structure": {"cell": {"a": 5.745, "b": 5.763, "c": 9.934, "beta": 125.12}, "sites": [["Sr", "4e", 0.2564, 0.0285, 0.7507], ["Lu", "2a", 0, 0, 0], ["Os", "2d", 0.5, 0, 0.5], ["O", "4e", 0.1982, 0.0133, 0.2632], ["O", "4e", 0.2646, 0.7051, 0.0338], ["O", "4e", 0.3316, 0.2295, 0.0347]], "relaxed_in": "r²SCAN", "starting_structure": "a guess, made by putting other elements into another crystal's structure, and relaxing or resizing it with learned potentials"}, "ground_state": {"method": "r²SCAN", "program": "dft", "energy_above_hull_meV_per_atom": 0, "magnetic_order": "antiferromagnetic"}, "notes_on_the_results": {"notes": ["These values belong to the calculated collinear order, which may well not be the real one, and another order would have others. With no atom moved, an order that alternates from cell to cell lies 1.2 meV per Os lower than the order that the search found.", "In the calculated order, spins are opposed in 2/3 of the Os–Os pairs at 5.75 Å and in none at 8.13 Å. The real crystal's pattern can be another.", "It is an altermagnet, of d-wave type. No translation or inversion takes one spin's atoms to the other's, but a twofold screw rotation does. So the two spins' bands are split, with a sign that changes across two surfaces through Γ. Of the orders that were searched, the best that isn't an altermagnet lies within 1 meV per Os of it, which is too close to rank. That compares the best order of each sort on the structure and k-points of the search's rougher runs, and so leaves out what each gains by relaxing. The two oppose about the same shares of the near pairs of spins, so a list of orders by those shares may show them as one. An order that alternates from cell to cell is no altermagnet. For each of the 7 distinct ways to double the cell, the one that is most like this order was also run, with no atom moved from this order's own relaxed structure. The lowest of those, which alternates across the (110) planes, lies 1.2 meV per Os lower. The energy that is given for the best other order counts the lowest of the doubled cells too.", "The splittings leave out spin–orbit coupling, and are between each band and the same band of the other spin at its k-point. A mean splitting is over a mesh of 251 k-points that is skewed to keep off the planes where symmetry allows no splitting. The largest splitting found in the top 1 eV of the filled states is 0.060 eV, between −0.43 and −0.37 eV from the valence top, at a point near k = (0.33, 0.14, −0.73). Bands are paired in order of energy, which understates a splitting where they cross. Here k is in the reciprocal axes of the conventional cell. Spin–orbit coupling can quench or turn the moments of Os, so the real order is unsure.", "The remaining notes are on the crystal's structure and ground state.", "Without a U, the gap in r²SCAN of a compound with moments on an open d shell can be several times too narrow."]}, "run_times": {"this_property": ["r²SCAN single point with band energies (20 atoms, 150 k-points, bands at 125 k-points, spin-polarised): 61 s on 16 vCPUs (Intel Xeon).", "r²SCAN single point, 8 runs (spin-polarised): from 10 s (20 atoms, 64 k-points) to 45 s (40 atoms, 32 k-points) on 16 vCPUs, summing to 3.9 min.", "Together these used 79 vCPU-minutes."]}}